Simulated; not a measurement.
{"formula": "Hf2TlC", "space_group": "P6_3/mmc", "property": "electron–phonon coupling and superconductivity", "method": {"name": "Harmonic phonons and their coupling to the electrons by linear response in r²SCAN, without spin–orbit coupling, and then the isotropic Eliashberg equations, with an assumed μ* of 0.13, the conventional value (arXiv:cond-mat/9604124), which we take at the phonons' root mean square energy", "program": "dft", "known_error": "In our tests on 39 superconductors it gave 0.3 to 5.5 times the measured transition temperature, and typically 1.3 times, on 20 its λ was typically 1.5 times the value inferred from experiment, and a few metals that hardly superconduct, or don't, got transitions of up to 12 K."}, "notes": ["The mesh of phonons stands for a supercell 13 Å wide. The electrons' smearing of 0.4 eV, with which the phonons were calculated, can hide a weak charge-density wave. For the sums over the Fermi surface, the phonons and their coupling were interpolated onto a much denser mesh.", "With an eighth of the points on the mesh for the Fermi surface, λ comes out within 1%. The full mesh's density of states is within 3% of the converged one. The phonons' own mesh wasn't refined. At q = (0, 0, 0.5) and q = (0.5, 0, 0.5) in the reciprocal axes of the cell that is given, where a distortion would double the primitive cell, the phonons are merely interpolated, so an instability there could be missed.", "Spin–orbit coupling is left out, which may matter with Tl.", "A transition temperature of zero means that none was found down to 0.1 K."], "caution": "Some of these results are doubtful; see the notes after them.", "structure": {"cell": {"a": 3.334, "c": 14.75}, "sites": [["Hf", "4f", "1/3", "2/3", 0.5818], ["Tl", "2c", "1/3", "2/3", 0.25], ["C", "2a", 0, 0, 0]], "relaxed_in": "r²SCAN", "starting_structure": "a calculated one from the Materials Project"}, "values": {"electron_phonon_coupling_lambda": 0.17, "lambda_by_the_element_that_moves": {"Hf": 0.09, "Tl": 0.05, "C": 0.03}, "three_lowest_branches_share_of_lambda_percent": 13, "most_strongly_coupled_share_of_the_zone_that_gives_half_of_lambda_percent": 41, "superconducting_temperature_K": 0.0, "superconducting_temperature_at_other_mu_star_K": {"0.10": 0, "0.16": 0}, "superconducting_temperature_anisotropic_K": 0.0, "sommerfeld_coefficient_with_phonon_enhancement_mJ_per_K2_per_mol_of_formula_units": 2.4, "states_of_both_spins_at_fermi_level_per_eV_per_atom": 0.22, "plasma_energy_eV": 4.2, "root_mean_square_fermi_speed_1e6_m_per_s": 0.74, "coupling_weighted_logarithmic_mean_phonon_energy_meV": 18, "coupling_weighted_root_mean_square_phonon_energy_meV": 32, "lambda_times_mean_square_phonon_energy_meV2": 170, "phonon_energy_below_which_half_of_lambda_lies_meV": 16, "highest_phonon_energy_meV": 76}, "ground_state": {"method": "r²SCAN", "program": "dft", "energy_above_hull_meV_per_atom": 0, "magnetic_order": "none"}, "notes_on_the_results": {"notes": ["The density of states is averaged over much less than 0.1 eV, and a mean over that range differs from it."]}, "run_times": {"this_property": ["r²SCAN single point, 2 runs (8 atoms): 8 s (98 k-points) and 17 s (900 k-points) on 4 vCPUs (Intel Xeon 6975P-C).", "r²SCAN relaxation (8 atoms, 363 k-points, 3 steps): 17 s on 4 vCPUs (Intel Xeon).", "r²SCAN DFPT electron–phonon coupling with its ground state, Boltzmann resistivity and Eliashberg equations (8 atoms, 128 k-points, 16-point q-mesh, 3,456-point fine k- and q-mesh): 27 min on 60 vCPUs (Intel Xeon).", "Together these used 27 vCPU-hours."]}}